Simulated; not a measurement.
{"formula": "Ca6Si5N2", "space_group": "Pmmn", "property": "optical response and colour of a metal", "method": {"name": "r²SCAN", "program": "dft", "known_error": "In our tests on 21 metals, its reflectance near 633 nm missed the measured one by 4 percentage points in the median, but by 19 to 28 in copper, TiN and AuAl₂, and in an earlier test by 38 in VN."}, "notes": ["The spectrum is that of independent particles, without local fields or spin–orbit coupling. The free electrons' damping isn't calculated, but taken as 0.1 eV. The transitions between bands are smeared by 0.1 eV, and their lifetimes, which would smooth peaks and dips, are left out.", "A reflectance is a flat surface's at normal incidence, and the colour is that of its mirror reflection in daylight. They and ε are means over polarisations. The film is free-standing and has that mean ε, and the sunlight is AM1.5G. The sphere is far smaller than the wavelength, and a value for a range is a mean over photon energy.", "The lowest plasmon is taken as the first energy at which ε₁ rises through zero with an ε₂ under 2, or under 5 if that zero is sharp. The strongest peak of energy loss can lie far higher. Over 8 eV ε₁ often grazes zero, so the plasmon can be many eV wide, and another zero could have counted. Its energy hasn't been tested against measurement."], "values": {"unscreened_plasma_energy_of_free_electrons_eV": 2.01, "least_unscreened_plasma_energy_over_polarisations_eV": 0.45, "polarisation_of_plasmon_and_onset": "along a", "lowest_plasmon_eV": 12.27, "interband_onset_eV": null, "reflectance_percent": {"450 nm": 34, "550 nm": 35, "633 nm": 33, "650 nm": 33}, "permittivity_at_633_nm": {"ε1": 11, "ε2": 6.2}, "interband_ε2": {"0.5 eV": 8.0, "0.75 eV": 6.8, "1 eV": 6.2, "1.25 eV": 3.6, "1.5 eV": 3.0, "2 eV": 6.7, "3 eV": 10, "5 eV": 7.5}, "colour_CIELAB": {"L*": 66, "a*": -3, "b*": 0, "C*": 3}, "sunlight_absorbed_by_an_opaque_piece_percent": 66, "daylight_through_a_10_nm_film_percent": 41, "width_of_hyperbolic_range_eV": 0.53, "absorption_of_a_small_sphere_in_water_um2_per_um3": {"400 to 700 nm": 9.7, "700 to 1350 nm": 4.8}, "mean_interband_ε2_from_800_to_2500_nm": 5.4}, "structure": {"origin_choice": 2, "cell": {"a": 3.789, "b": 16.912, "c": 8.529}, "sites": [["Ca", "2a", 0.25, 0.25, 0.2459], ["Ca", "2b", 0.25, 0.75, 0.1546], ["Ca", "4e", 0.25, 0.0655, 0.8855], ["Ca", "4e", 0.25, 0.6105, 0.4611], ["Si", "2a", 0.25, 0.25, 0.5884], ["Si", "4e", 0.25, 0.0564, 0.2616], ["Si", "4e", 0.25, 0.619, 0.8553], ["N", "4e", 0.25, 0.1666, 0.7074]], "relaxed_in": "r²SCAN", "starting_structure": "a guess, made by putting other elements into a known structure and scaling its cell"}, "ground_state": {"method": "r²SCAN", "program": "dft", "energy_above_hull_meV_per_atom": 44, "magnetic_order": "none"}, "notes_on_the_results": {"notes": ["The free electrons' plasma energy is 2.01 eV (3.3 along a, 1.0 along b and 0.5 along c). The plasmon is given for light polarised along a, where the crystal conducts best. That polarisation's ε₁ first rises through zero at 0.99 eV, but with an ε₂ of 3.7 that is too damped to count as a plasmon. With such a loss a zero counts only if its width is under a fifth of its energy, and this one's width is 0.34 eV. The lowest zero that is sharp, or has little loss, is the plasmon at 12.27 eV.", "Up to 8 eV, the mean ε₂ of the transitions between bands has local peaks of 11 at 2.4 eV and 12 at 3.6 eV. For light polarised along a, the ε₂ of the transitions between bands is already over 1 at 0.3 eV, the lowest energy that is looked at, so no onset is given. A clear window, in which it stays under 1 just above the plasmon, is looked for only where the plasmon lies under 5 eV.", "At 633 nm, by axis, ε is 17 + 6.6i along a, 8.9 + 4.6i along b and 7.8 + 7.5i along c. Depending on the polarisation, it reflects 39% along a, 28% along b and 32% along c, a contrast of 11 points.", "Between 0.5 and 5 eV, a small sphere of it in water absorbs with its most prominent peak at 0.89 eV, where its cross-section for each volume is 10 μm² per μm³ and ε is −2.6 + 4.2i for the polarisation that absorbs most. By 5 eV that cross-section has risen further, to 61. The sphere's plasmon needs ε₁ near −3.5 and a small ε₂.", "From 0.3 eV, the lowest energy that is looked at, to 0.83 eV the crystal is hyperbolic: ε₁ is negative for one polarisation and positive for another, and in both larger in size than ε₂. The loss matters least at 0.52 eV, where ε is −28 + 12i along a, 11 + 16i along b and 14 + 4.1i along c. Its upper end is set by the negative ε₁, and just beyond it ε is −4.3 + 4.6i along a."]}, "run_times": {"this_property": ["r²SCAN single point with independent-particle optics (26 atoms, 108 k-points, 54-point k-mesh for the optics, 307 bands, k·p interpolation between the k-points): 86 s on 16 vCPUs (Intel Xeon)."]}}